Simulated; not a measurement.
{"material": "amorphous Si₆₈B₁₇Al₉Ba₆ oxynitride with 21% N", "nominal_atomic_percent": {"Al": 3.41, "B": 6.44, "Ba": 2.27, "N": 13.04, "O": 49.05, "Si": 25.78}, "how_its_cells_were_made": "The learned potential PET-MAD-S 1.6 cooled 6 melts of about 99 atoms (starting temperature 3800 to 4500 K) at 110 to 120 K/ps, with its pressure corrected to DFT's, to 45% of their starting temperature, and then to 300 K in a few ps. VASP, in r²SCAN+rVV10 without spin, then relaxed each glass's atoms and volume at 0 K. Springs kept the hot anions from pairing. So fast a quench leaves more disorder than a real glass has, and the composition may really crystallise or unmix.", "cell": "Number 1 of 6. One cell's values scatter about the glass's.", "atoms_in_the_cell": {"Al": 3, "B": 6, "Ba": 3, "N": 13, "O": 49, "Si": 26}, "structure": {"method": "A learned potential's quench, last relaxed in r²SCAN+rVV10 by our DFT code.", "cubic_cell_side_angstrom": 11.306, "positions_angstrom": {"Al": [[2.12, 1.98, 10.57], [11.05, 5.16, 2.28], [7.3, 0.98, 4.95]], "B": [[9.41, 2.2, 10.48], [2.75, 0.02, 9.2], [10.74, 2.27, 2.88], [7.26, 7.03, 8.34], [11.19, 3.8, 10.44], [10.99, 4.55, 8.02]], "Ba": [[2.68, 5.38, 8.94], [1.76, 4.61, 4.92], [3.5, 8.93, 2.25]], "N": [[0.92, 3.21, 11.22], [7.75, 10.51, 10.88], [7.57, 2.64, 4.17], [3.47, 0.19, 3.08], [7.98, 2.01, 10.52], [6.23, 5.08, 3.75], [5.21, 9.02, 11.26], [10.17, 3.63, 2.79], [1.49, 0.67, 9.43], [10.01, 0.9, 10.11], [0.87, 1.99, 2.8], [8.0, 0.45, 8.19], [3.79, 6.78, 4.07]], "O": [[5.58, 1.57, 8.78], [9.68, 1.38, 2.9], [5.52, 1.97, 0.08], [9.98, 10.31, 1.3], [7.69, 5.01, 6.15], [7.34, 5.69, 8.65], [3.12, 10.46, 8.21], [1.62, 8.37, 7.91], [5.12, 2.35, 3.05], [7.19, 6.56, 0.9], [7.94, 7.49, 7.26], [0.61, 4.52, 7.09], [0.53, 7.42, 10.08], [3.78, 8.52, 6.37], [5.38, 3.71, 5.52], [3.92, 8.06, 8.99], [5.66, 11.14, 1.53], [9.72, 7.62, 5.38], [0.52, 8.42, 1.15], [3.49, 2.9, 9.88], [2.98, 6.03, 6.58], [11.14, 6.36, 3.56], [4.78, 5.77, 1.64], [11.14, 9.85, 9.3], [10.75, 5.99, 0.77], [10.46, 7.6, 7.93], [6.56, 7.93, 9.08], [9.31, 9.68, 6.98], [9.89, 3.44, 10.65], [5.51, 6.46, 6.15], [9.64, 4.55, 7.87], [3.71, 0.42, 10.16], [9.52, 8.21, 11.17], [8.84, 0.48, 5.56], [6.06, 7.65, 2.99], [7.42, 3.14, 7.93], [6.38, 4.31, 11.18], [7.57, 9.12, 1.48], [6.2, 0.08, 3.94], [7.67, 2.94, 1.62], [1.2, 10.69, 2.09], [10.69, 0.46, 7.56], [1.44, 4.53, 2.18], [0.2, 4.56, 9.36], [10.84, 9.03, 3.47], [2.52, 1.8, 1.09], [8.81, 7.38, 2.91], [6.28, 1.28, 6.31], [5.02, 6.4, 10.5]], "Si": [[0.27, 8.38, 8.78], [8.31, 0.47, 9.86], [6.91, 2.82, 0.22], [11.27, 9.67, 2.05], [2.07, 0.76, 2.43], [8.06, 4.58, 7.67], [3.97, 6.97, 5.75], [5.09, 0.65, 2.94], [5.22, 7.96, 9.99], [4.66, 1.78, 10.04], [5.12, 6.24, 3.19], [3.15, 8.89, 7.82], [6.22, 5.15, 5.51], [1.37, 3.06, 1.51], [10.96, 7.43, 0.15], [9.2, 11.29, 7.02], [5.86, 5.72, 0.42], [6.04, 3.33, 3.99], [9.34, 8.11, 6.86], [10.14, 7.58, 3.85], [8.66, 2.73, 2.9], [7.42, 7.57, 2.14], [6.31, 10.09, 0.52], [11.21, 0.2, 9.08], [8.85, 9.56, 0.45], [6.82, 1.64, 7.74]]}}, "density": {"method": "The volume that VASP's r²SCAN+rVV10 gave after the learned potential's quench.", "known_error": "It was 4% from the measured density (root mean square) in 45 oxide glasses and dense films.", "g_per_cm3": 2.59}, "thermal_conductivity": {"method": "Calculated by the harmonic theory of Allen and Feldman, in r²SCAN+rVV10 without spin, by our plane-wave PAW DFT code. That relaxed the cell's atoms again at its volume, to 0.003 eV/Å, and found its force constants by perturbation theory, at 500 eV and Γ. They were interpolated to 4×4×4 wavevectors, with the long-ranged forces of the Born charges. A mode's diffusivity sums its couplings to the others by the heat flux, and we gave that sum's delta function a Gaussian's standard deviation of 1.6 meV, which is four spacings of the lower half of the modes. The modes have Bose–Einstein statistics, and the structure is frozen at every temperature. Anharmonicity, the long free paths of sound waves, any electrons' heat and a film's interfaces are left out.", "known_error": "It usually reads low, and it failed its check on films. For about 55 bulk oxide glasses at room temperature, it gave a median 0.8 of the measured value, and 0.65 to 1.1 for eight in ten. About a quarter of those were measured as diffusivities, which we multiplied by our own heat capacities. For 19 oxide and nitride films the median was 0.8 too, but that range was 0.5 to 1.6, and it predicted the changes between one laboratory's films no better than assuming none. In–Zn and In–Ga–Zn oxides read 0.45 to 0.75, and no oxide of Hf or Zr could be checked. Other temperatures are nearly unchecked, and the cold values can be much lower still, as Si₃N₄'s was at 100 K.", "at_300_k_w_per_m_k": 0.789, "along_x_y_and_z_at_300_k_w_per_m_k": [0.802, 0.774, 0.792], "by_temperature_w_per_m_k": {"100 K": 0.383, "150 K": 0.536, "200 K": 0.646, "250 K": 0.728, "300 K": 0.789, "400 K": 0.875, "500 K": 0.928, "600 K": 0.964}}, "dielectric_response": {"method": "Perturbation theory in r²SCAN+rVV10 by our DFT code, on a shifted 2×2×2 mesh, with the ions' part from the harmonic modes at Γ. One soft mode can dominate that part in a cell.", "known_error": "These weren't themselves checked against measurements. In 356 oxide cells both constants were a median 2% above those of a method in VASP, whose static constant erred by about 25% against measured oxides. That one was 1.6 to 1.8 times too high for five of nine films with much La or Zr, and only 0.4 to 0.6 of the four highest measured constants, those of Nb₂O₅, SrTa₂O₆, LaLuO₃ and a bismuth borate.", "electronic_dielectric_constant": 2.5, "static_dielectric_constant": 5.32, "mean_born_charges_e": {"Al": 2.52, "B": 2.09, "Ba": 2.59, "N": -2.0, "O": -1.71, "Si": 3.14}}, "run_times": ["r²SCAN+rVV10 relaxation, perturbation theory with a field and Allen–Feldman sums in our DFT code (100 atoms): 400 s on 16 vCPUs (AMD EPYC)."]}